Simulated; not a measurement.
{"formula": "Ba3CaCo2O8", "space_group": "P-3m1", "property": "band gap", "method": {"name": "HSE06, without phonons or spin–orbit coupling", "program": "dft", "known_error": "In our tests on 44 magnetic insulators of 3d metals, HSE06 missed the measured gap, mostly an edge of absorption, by 0.7 eV on average, and was usually too wide."}, "notes": ["Whether the gap is direct is judged in the zone of the magnetic cell, which is twice as large as the crystal's primitive cell and folds its bands.", "Excitations within a partly filled d shell can absorb light far below this gap.", "The remaining notes are on the crystal's structure and ground state.", "r²SCAN+U can choose the wrong magnetic order, or give one to a crystal that really has none."], "structure": {"cell": {"a": 5.906, "c": 7.522}, "sites": [["Ba", "1a", 0, 0, 0], ["Ba", "2d", "1/3", "2/3", 0.3451], ["Ca", "1b", 0, 0, 0.5], ["Co", "2d", "1/3", "2/3", 0.787], ["O", "2d", "1/3", "2/3", 0.0186], ["O", "6i", 0.1719, 0.8281, 0.6918]], "relaxed_in": "r²SCAN+U (U = 2.3 eV on Co)", "starting_structure": "a calculated one from the Alexandria database"}, "values": {"band_gap_eV": 3.12, "gap_type": "indirect", "least_direct_gap_eV": 3.16, "sizes_of_the_largest_moments_within_atomic_spheres_μB": {"Co": 3.04, "O": 0.45}}, "ground_state": {"method": "r²SCAN+U", "program": "dft", "energy_above_hull_meV_per_atom": 33, "band_gap_eV": 1.88, "magnetic_order": "antiferromagnetic"}, "run_times": {"this_property": ["HSE06 single point with band energies (28 atoms, 18 k-points, bands at 9 k-points, spin-polarised): 98 s on 16 vCPUs (AMD EPYC)."]}}